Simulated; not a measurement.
{"series": "Responses to fields and strains: Fluorite oxides with 2 La on cation sites and 1 anion vacancy, in a cell of 32 formula units, as a (111) film at +1% strain", "what_changes": "the host", "about": "These values are gathered from the members' own records, and the series may have further members that aren't given here. A pair of members is compared in the methods that have both. The methods disagree on it if two put it in opposite orders, each by more than any stated margin, and it's otherwise too close to tell if one is within that margin. Signs are counted likewise. A percentage is null where the mean size is within the margin. Agreement between methods doesn't show that they're right.", "quantities": [{"quantity": "the polar phase's static permittivity normal to the film", "methods_and_checks": ["DFT, for one domain at 0 K, from structures that the learned potential PET-MAD proposed. Each functional has its own relaxations. Against measurements, the static permittivity of stress-free cells in r²SCAN+rVV10 had errors of −31 to +145% (8 values) in HfO2 and its alloys and −11 to +27% (6 values) in ZrO2 and its alloys."], "members": [{"member": "Hf0.5Zr0.5O2", "r²SCAN+rVV10": 24.5, "r²SCAN": 25.3, "PBEsol": 25.8, "LDA": 24.4}, {"member": "HfO2", "r²SCAN+rVV10": 22.4, "r²SCAN": 23.2, "PBEsol": 23.7, "LDA": 22.5}, {"member": "ZrO2", "r²SCAN+rVV10": 27.3, "r²SCAN": 28.2, "PBEsol": 28.7, "LDA": 27.2}], "agreement": {"margin": 0.3, "all methods": {"on_each_member's_sign": {"agree": 3, "disagree": 0}, "on_each_pair's_order": {"agree": 3, "disagree": 0}}, "r²SCAN against r²SCAN+rVV10": {"on_each_member's_sign": {"agree": 3, "disagree": 0}, "on_each_pair's_order": {"agree": 3, "disagree": 0}, "mean_difference": 0.833, "mean_absolute_difference_as_percent_of_the_mean_size": 3.4, "mean_absolute_difference_in_changes_between_members_as_percent_of_their_mean_size": 2.0}, "PBEsol against r²SCAN+rVV10": {"on_each_member's_sign": {"agree": 3, "disagree": 0}, "on_each_pair's_order": {"agree": 3, "disagree": 0}, "mean_difference": 1.33, "mean_absolute_difference_as_percent_of_the_mean_size": 5.4, "mean_absolute_difference_in_changes_between_members_as_percent_of_their_mean_size": 2.0}, "LDA against r²SCAN+rVV10": {"on_each_member's_sign": {"agree": 3, "disagree": 0}, "on_each_pair's_order": {"agree": 3, "disagree": 0}, "mean_difference": -0.0333, "mean_absolute_difference_as_percent_of_the_mean_size": 0.4, "mean_absolute_difference_in_changes_between_members_as_percent_of_their_mean_size": 4.1}}}, {"quantity": "the polar phase's e33, in C/m²", "methods_and_checks": ["DFT, for one domain at 0 K, from structures that the learned potential PET-MAD proposed. Each functional has its own relaxations. Signs are for an axis along the polarisation, as counted from the fluorite structure. This quantity wasn't checked against measurements in HfO2 or ZrO2."], "members": [{"member": "Hf0.5Zr0.5O2", "r²SCAN+rVV10": -1.4, "r²SCAN": -1.33, "PBEsol": -1.34, "LDA": -1.48}, {"member": "HfO2", "r²SCAN+rVV10": -1.38, "r²SCAN": -1.37, "PBEsol": -1.34, "LDA": -1.4}, {"member": "ZrO2", "r²SCAN+rVV10": -1.55, "r²SCAN": -1.44, "PBEsol": -1.46, "LDA": -1.64}], "agreement": {"margin": 0.015, "all methods": {"on_each_member's_sign": {"agree": 3, "disagree": 0}, "on_each_pair's_order": {"agree": 2, "disagree": 1}}, "r²SCAN against r²SCAN+rVV10": {"on_each_member's_sign": {"agree": 3, "disagree": 0}, "on_each_pair's_order": {"agree": 2, "disagree": 1}, "mean_difference": 0.0633, "mean_absolute_difference_as_percent_of_the_mean_size": 4.4, "mean_absolute_difference_in_changes_between_members_as_percent_of_their_mean_size": 58.8}, "PBEsol against r²SCAN+rVV10": {"on_each_member's_sign": {"agree": 3, "disagree": 0}, "on_each_pair's_order": {"agree": 2, "disagree": 0, "too_close_to_tell": 1}, "mean_difference": 0.0633, "mean_absolute_difference_as_percent_of_the_mean_size": 4.4, "mean_absolute_difference_in_changes_between_members_as_percent_of_their_mean_size": 29.4}, "LDA against r²SCAN+rVV10": {"on_each_member's_sign": {"agree": 3, "disagree": 0}, "on_each_pair's_order": {"agree": 3, "disagree": 0}, "mean_difference": -0.0633, "mean_absolute_difference_as_percent_of_the_mean_size": 4.4, "mean_absolute_difference_in_changes_between_members_as_percent_of_their_mean_size": 41.2}}}, {"quantity": "the polar phase's d33 with its plane clamped, in pm/V", "methods_and_checks": ["DFT, for one domain at 0 K, from structures that the learned potential PET-MAD proposed. Each functional has its own relaxations. Signs are for an axis along the polarisation, as counted from the fluorite structure. This quantity wasn't checked against measurements in HfO2 or ZrO2."], "members": [{"member": "Hf0.5Zr0.5O2", "r²SCAN+rVV10": -2.82, "r²SCAN": -2.99, "PBEsol": -2.34, "LDA": -1.84}, {"member": "HfO2", "r²SCAN+rVV10": -2.43, "r²SCAN": -2.75, "PBEsol": -2.13, "LDA": -1.64}, {"member": "ZrO2", "r²SCAN+rVV10": -2.6, "r²SCAN": -2.64, "PBEsol": -1.95, "LDA": -1.33}], "agreement": {"margin": 0.05, "all methods": {"on_each_member's_sign": {"agree": 3, "disagree": 0}, "on_each_pair's_order": {"agree": 2, "disagree": 1}}, "r²SCAN against r²SCAN+rVV10": {"on_each_member's_sign": {"agree": 3, "disagree": 0}, "on_each_pair's_order": {"agree": 2, "disagree": 1}, "mean_difference": -0.177, "mean_absolute_difference_as_percent_of_the_mean_size": 6.8, "mean_absolute_difference_in_changes_between_members_as_percent_of_their_mean_size": 71.8}, "PBEsol against r²SCAN+rVV10": {"on_each_member's_sign": {"agree": 3, "disagree": 0}, "on_each_pair's_order": {"agree": 2, "disagree": 1}, "mean_difference": 0.477, "mean_absolute_difference_as_percent_of_the_mean_size": 18.2, "mean_absolute_difference_in_changes_between_members_as_percent_of_their_mean_size": 89.7}, "LDA against r²SCAN+rVV10": {"on_each_member's_sign": {"agree": 3, "disagree": 0}, "on_each_pair's_order": {"agree": 2, "disagree": 1}, "mean_difference": 1.01, "mean_absolute_difference_as_percent_of_the_mean_size": 38.7, "mean_absolute_difference_in_changes_between_members_as_percent_of_their_mean_size": 123.1}}}, {"quantity": "the tetragonal phase's static permittivity normal to the film, with its fourfold axis at about 55° to the film's normal", "methods_and_checks": ["DFT, for one domain at 0 K, from structures that the learned potential PET-MAD proposed. Each functional has its own relaxations. Against measurements, the static permittivity of stress-free cells in r²SCAN+rVV10 had errors of −31 to +145% (8 values) in HfO2 and its alloys and −11 to +27% (6 values) in ZrO2 and its alloys."], "members": [{"member": "Hf0.5Zr0.5O2", "note": "In every method the tetragonal cell has distorted with the cell's own period, and only 38 to 46% of the Hf and Zr that could have eight bonds keep them. That can halve its permittivity.", "r²SCAN+rVV10": 28.9, "r²SCAN": 30.2, "PBEsol": 29.8, "LDA": 27.8}, {"member": "HfO2", "note": "In every method the tetragonal cell has distorted with the cell's own period, and only 27 to 30% of the Hf and Zr that could have eight bonds keep them. That can halve its permittivity.", "r²SCAN+rVV10": 26.5, "r²SCAN": 26.6, "PBEsol": 28.3, "LDA": 27.3}, {"member": "ZrO2", "note": "In r²SCAN and PBEsol the tetragonal cell has distorted with the cell's own period, and only 46 to 76% of the Hf and Zr that could have eight bonds keep them. That can halve its permittivity.", "r²SCAN+rVV10": 37.3, "r²SCAN": 32.3, "PBEsol": 41.7, "LDA": 34.1}], "agreement": {"margin": 0.3, "all methods": {"on_each_member's_sign": {"agree": 3, "disagree": 0}, "on_each_pair's_order": {"agree": 3, "disagree": 0}}, "r²SCAN against r²SCAN+rVV10": {"on_each_member's_sign": {"agree": 3, "disagree": 0}, "on_each_pair's_order": {"agree": 3, "disagree": 0}, "mean_difference": -1.2, "mean_absolute_difference_as_percent_of_the_mean_size": 6.9, "mean_absolute_difference_in_changes_between_members_as_percent_of_their_mean_size": 58.3}, "PBEsol against r²SCAN+rVV10": {"on_each_member's_sign": {"agree": 3, "disagree": 0}, "on_each_pair's_order": {"agree": 3, "disagree": 0}, "mean_difference": 2.37, "mean_absolute_difference_as_percent_of_the_mean_size": 7.7, "mean_absolute_difference_in_changes_between_members_as_percent_of_their_mean_size": 32.4}, "LDA against r²SCAN+rVV10": {"on_each_member's_sign": {"agree": 3, "disagree": 0}, "on_each_pair's_order": {"agree": 3, "disagree": 0}, "mean_difference": -1.17, "mean_absolute_difference_as_percent_of_the_mean_size": 5.5, "mean_absolute_difference_in_changes_between_members_as_percent_of_their_mean_size": 37.0}}}, {"quantity": "the monoclinic phase's static permittivity normal to the film, with its long axis (when stress-free) at about 55° to the film's normal, its twofold axis at about 55° to the film's normal and the normal within its obtuse angle", "methods_and_checks": ["DFT, for one domain at 0 K, from structures that the learned potential PET-MAD proposed. Each functional has its own relaxations. Against measurements, the static permittivity of stress-free cells in r²SCAN+rVV10 had errors of −31 to +145% (8 values) in HfO2 and its alloys and −11 to +27% (6 values) in ZrO2 and its alloys."], "members": [{"member": "Hf0.5Zr0.5O2", "r²SCAN+rVV10": 21.6, "r²SCAN": 22.0, "PBEsol": 22.3, "LDA": 21.0}, {"member": "HfO2", "r²SCAN+rVV10": 20.4, "r²SCAN": 20.7, "PBEsol": 21.1, "LDA": 20.1}, {"member": "ZrO2", "r²SCAN+rVV10": 23.3, "r²SCAN": 23.6, "PBEsol": 23.8, "LDA": 22.3}], "agreement": {"margin": 0.2, "all methods": {"on_each_member's_sign": {"agree": 3, "disagree": 0}, "on_each_pair's_order": {"agree": 3, "disagree": 0}}, "r²SCAN against r²SCAN+rVV10": {"on_each_member's_sign": {"agree": 3, "disagree": 0}, "on_each_pair's_order": {"agree": 3, "disagree": 0}, "mean_difference": 0.333, "mean_absolute_difference_as_percent_of_the_mean_size": 1.5, "mean_absolute_difference_in_changes_between_members_as_percent_of_their_mean_size": 3.4}, "PBEsol against r²SCAN+rVV10": {"on_each_member's_sign": {"agree": 3, "disagree": 0}, "on_each_pair's_order": {"agree": 3, "disagree": 0}, "mean_difference": 0.633, "mean_absolute_difference_as_percent_of_the_mean_size": 2.9, "mean_absolute_difference_in_changes_between_members_as_percent_of_their_mean_size": 6.9}, "LDA against r²SCAN+rVV10": {"on_each_member's_sign": {"agree": 3, "disagree": 0}, "on_each_pair's_order": {"agree": 3, "disagree": 0}, "mean_difference": -0.633, "mean_absolute_difference_as_percent_of_the_mean_size": 2.9, "mean_absolute_difference_in_changes_between_members_as_percent_of_their_mean_size": 24.1}}}]}